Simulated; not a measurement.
{"subject": "A step of wet etching: the Si–N bond of Si(NHSiH₃)(OSiH₃)(OH)–NHSiH₃, attacked in water by H₃PO₄, with 3 further water molecules", "context": "The cluster is a free molecule that stands for one site of silicon oxynitride, with no lattice to hold it. The etchant is met in hot phosphoric acid. Clusters and etchants are crossed systematically, so this needn't be a workable etch, and one step's rate isn't a film's etch rate.", "cluster_smiles": "O[Si:1](N[SiH3])(O[SiH3])[NH:2][SiH3]", "etchant_smiles": "[OH:3]P(O)(O)=O", "numbered_atoms": "1 is the centre, 2 leaves it, and 3 or an atom like it attacks. Protons on N, O, S and halogens are free to move, so the names are of the starting forms.", "total_charge": 0, "method": {"search": "A learned potential (OrbMol-v2), with a correction for the solvent that we fitted to DFT, searched at random for the complexes, intermediates and saddles, with protons passing directly or by way of the other molecules. It kept only paths on which the named etchant breaks the named bond, though a water may bind the centre too, and which leave the cluster's other bonds whole. So an attack by another of the molecules, on another bond or on a capping group may be faster. Most of that search ran on a quicker network that we taught to copy the potential, which then refined the lowest. All structures are closed shells, so no path by way of radicals, or of the solid's own electrons and holes, was searched.", "structures_and_vibrations": "B3LYP-D4 in PySCF, in a C-PCM continuum of water with SMD's radii (but at least 2 Å for metals), then converged the lowest candidates, followed each saddle downhill to both its ends by relaxations in short steps, and gave the vibrations, by differences of its forces. Its basis is def2-SVP on H to F, and def2-TZVP on heavier atoms without the main groups' f functions, with diffuse functions on N, chalcogens and halogens. Every structure, vibration and energy here is from DFT or beyond. ", "energies": "Final energies are single points by PySCF, in the def2-TZVPD basis with density fitting, in SMD's continuum of water at 25 °C, with SMD18's radii for Br and I and at least 2 Å for each metal. Elements past Kr have def2's scalar-relativistic core potentials, and there is no other relativity, no spin–orbit coupling and no counterpoise correction. The second continuum is C-PCM, with 1.2 times the van der Waals radii (1.32 Å for H, and at least 2.4 Å for metals) and no surface tensions. The values in a vacuum are on the same structures. There most ions with two or more negative charges don't bind their last electrons, which only the basis holds in. CCSD(T) is a composite estimate of its basis limit in a vacuum, with ωB97M-V's solvation energy added: Hartree–Fock in quadruple zeta, MP2's correlation extrapolated from triple and quadruple zeta (both by PySCF), and Psi4's DLPNO-CCSD(T) less its local MP2 in triple zeta, with its normal cut-offs, but for a tight one on pairs and looser ones on triples. The bases are jun-cc-pV(n+d)Z for H, B to F and Al to Cl, cc-pwCVnZ for the d block, and aug-cc-pwCVnZ less its highest diffuse shell for the heavier p block, with core potentials from Cu on. The d block's outer cores and the heavier p block's d shells are correlated, and other cores are frozen. On 14 small reactions of ours, the local approximation was 0.014 eV (0.6% of their mean size) from canonical CCSD(T) on average, and at most 0.04 eV (3%), and bound every complex a little too weakly.", "charges_and_bond_orders": "Charges, Wiberg's bond orders (both in intrinsic atomic orbitals) and frontier levels are ωB97M-V's in SMD. Atoms are numbered by their lines in that point's own structure, and angles are in degrees.", "free_energies": "A free energy adds to each method's energy the zero-point and thermal terms of a rigid rotor and harmonic oscillator, with Grimme's free-rotor entropy for soft modes, at 1 mol/L. Each state is the lowest arrangement that was found for it, with no symmetry number or entropy of conformers, so values are for one bond. Changes of conformer and of hydrogen bonds, the moves of protons away from an intermediate's centre or within the reactants' and products' complexes, and a metal's uptake of water are all taken to be fast.", "barriers_and_rates": "The barrier is the largest rise in free energy along the path, from the separate reactants, their complex, or any intermediate that is reached before that rise's top. B3LYP-D4, with estimated thermal terms, judges which minima off the path are so reached. But where such a minimum seemed deep enough to raise the barrier, and its way in lay within about 30 kJ/mol of that top, ωB97M-V at 25 °C settles it for all methods. Every method's barrier is along the path that is lowest by ωB97M-V, which needn't be its own lowest. Rates are Eyring's, with no tunnelling or recrossing. The continuum is that of pure water at 25 °C at every temperature, which is a rough stand-in for a hot or concentrated bath, and its own entropy is counted in the energy. Bringing molecules together costs a gas's entropy here, so a barrier from the separate reactants probably grows too fast with temperature, by roughly 15 kJ/mol in 100 K, and these rates give no reliable activation energy."}, "known_errors": "These calculations missed their check against measurements, in every method. On 31 measured rates of molecules in water, ωB97M-V's barriers are 13 kJ/mol (17%) off on average, which is over a hundredfold in rate. It orders 49 of 53 clearly different pairs of molecules' rates rightly, but its differences are about as far off as the measured ones are large. Against 19 etch rates of Si, Ge and their compounds, each taken as one site's barrier, it's 27 kJ/mol (30%) off, and orders only 16 of 21 clear pairs rightly, so it doesn't predict selectivities. Its 22 activation energies are 30 kJ/mol (51%) too low on average. No molecule tested an oxidation, fluoride's attack on Si, or any bond of Si or Ge but Si–O, and nothing tested HfO₂, ZrO₂, a low-k film or any III–V compound but AlN. For Si–N bonds, ωB97M-V's barriers are 38 kJ/mol (40%) too low on average against six etch rates of silicon nitride, and they wrongly make it faster than silica in dilute HF. In our own tests, three new searches in place of the one, with an earlier and less thorough way of following them up, moved 102 barriers by 4 kJ/mol (6%) on average, 13 of them by over 10, and by at most 26. Converging and vibrating the structures again in a triple-zeta basis on every atom moved 21 smaller cases' barriers by 1.2 kJ/mol (1.4%) on average, and by at most 4. The forces leave out the grid's response. Adding it, on a finer grid, moved 34 structures' free energies by 0.3 kJ/mol on average (0.4% of a typical barrier), and by at most 3.", "separate_reactants": {"about": "The zero of every level is the cluster alone at 1 mol/L, and the etchant together with its waters at 1 mol/L, each in the continuum.", "cluster": {"centre": "Si2", "centre's_charge": 1.85, "centre's_neighbours": [{"atoms": "Si2–N5", "group": "NH(Si), which leaves", "length_ang": 1.708, "bond_order": 0.77, "charge": -1.2, "hydrogen_bonds_accepted": 0}, {"atoms": "Si2–O1", "group": "OH", "length_ang": 1.646, "bond_order": 0.75, "charge": -0.9, "hydrogen_bonds_accepted": 0, "angle_from_the_leaving_atom": 115}, {"atoms": "Si2–N3", "group": "NH(Si)", "length_ang": 1.704, "bond_order": 0.78, "charge": -1.2, "hydrogen_bonds_accepted": 0, "angle_from_the_leaving_atom": 110}, {"atoms": "Si2–O7", "group": "O(Si)", "length_ang": 1.642, "bond_order": 0.69, "charge": -1.02, "hydrogen_bonds_accepted": 0, "angle_from_the_leaving_atom": 104}], "highest_filled_eV": -9.837, "lowest_empty_eV": 0.784}, "etchant_with_its_waters": {"molecules": "H₃PO₄ + 3 H₂O", "highest_filled_eV": -11.023, "imaginary_modes_counted_as_real_per_cm": ["14i"]}}, "mechanism": "associative: the centre takes a new group, and the bond breaks afterwards", "lowest_path_found": [{"point": "the reactants' complex", "molecules": "Si₄H₁₃N₂O₂⁺ + H₂PO₄⁻ + 3 H₂O", "free_energy_at_25_C_kJ_per_mol": {"r²SCAN-D4": 22.1, "LC-ωPBE-D3(BJ)": 24.4}, "energy_without_thermal_terms_by_ωB97M-V_kJ_per_mol": -42.0, "centre": "Si2", "centre's_charge": 1.88, "centre's_neighbours": [{"atoms": "Si2–N7", "group": "NH₂(Si), which leaves", "length_ang": 1.833, "bond_order": 0.54, "charge": -0.98, "hydrogen_bonds_accepted": 0}, {"atoms": "Si2–O1", "group": "OH", "length_ang": 1.611, "bond_order": 0.83, "charge": -0.92, "hydrogen_bonds_accepted": 0, "angle_from_the_leaving_atom": 105}, {"atoms": "Si2–N3", "group": "NH(Si)", "length_ang": 1.688, "bond_order": 0.82, "charge": -1.2, "hydrogen_bonds_accepted": 0, "angle_from_the_leaving_atom": 108}, {"atoms": "Si2–O5", "group": "O(Si)", "length_ang": 1.608, "bond_order": 0.77, "charge": -1.0, "hydrogen_bonds_accepted": 0, "angle_from_the_leaving_atom": 102}]}, {"point": "saddle 1", "what": "Between the two ends of its descents, Si2–O13 forms.", "unstable_mode_per_cm": "45i", "that_mode_mostly_changes": ["Si2–O13"], "free_energy_at_25_C_kJ_per_mol": {"r²SCAN-D4": 43.6, "LC-ωPBE-D3(BJ)": 44.9}, "energy_without_thermal_terms_by_ωB97M-V_kJ_per_mol": -43.8, "centre": "Si2", "centre's_charge": 1.84, "centre's_neighbours": [{"atoms": "Si2–N7", "group": "NH₂(Si), which leaves", "length_ang": 1.84, "bond_order": 0.55, "charge": -0.95, "hydrogen_bonds_accepted": 0}, {"atoms": "Si2–O1", "group": "OH", "length_ang": 1.632, "bond_order": 0.78, "charge": -0.89, "hydrogen_bonds_accepted": 1, "angle_from_the_leaving_atom": 111}, {"atoms": "Si2–N3", "group": "NH(Si)", "length_ang": 1.693, "bond_order": 0.83, "charge": -1.18, "hydrogen_bonds_accepted": 0, "angle_from_the_leaving_atom": 115}, {"atoms": "Si2–O5", "group": "O(Si)", "length_ang": 1.645, "bond_order": 0.7, "charge": -1.02, "hydrogen_bonds_accepted": 0, "angle_from_the_leaving_atom": 98}, {"atoms": "Si2–O13", "group": "O(P)", "length_ang": 2.462, "bond_order": 0.13, "charge": -1.01, "hydrogen_bonds_accepted": 0, "angle_from_the_leaving_atom": 73}]}, {"point": "intermediate 1", "what": "an adduct", "molecules": "Si₄H₁₅PN₂O₆ + 3 H₂O", "free_energy_at_25_C_kJ_per_mol": {"r²SCAN-D4": 2.9, "LC-ωPBE-D3(BJ)": 2.2}, "energy_without_thermal_terms_by_ωB97M-V_kJ_per_mol": -80.6, "note": "It's the same molecule as intermediate 2, but for its conformer and any protons away from the centre, with a like group named as the one that leaves. So no saddle need be crossed between them.", "centre": "Si2", "centre's_charge": 1.79, "centre's_neighbours": [{"atoms": "Si2–N7", "group": "NH₂(Si), which leaves", "length_ang": 2.01, "bond_order": 0.41, "charge": -0.93, "hydrogen_bonds_accepted": 0}, {"atoms": "Si2–O1", "group": "OH", "length_ang": 1.674, "bond_order": 0.7, "charge": -0.89, "hydrogen_bonds_accepted": 1, "angle_from_the_leaving_atom": 86}, {"atoms": "Si2–N3", "group": "NH(Si)", "length_ang": 1.717, "bond_order": 0.8, "charge": -1.17, "hydrogen_bonds_accepted": 0, "angle_from_the_leaving_atom": 91}, {"atoms": "Si2–O5", "group": "O(Si)", "length_ang": 1.658, "bond_order": 0.66, "charge": -1.01, "hydrogen_bonds_accepted": 0, "angle_from_the_leaving_atom": 86}, {"atoms": "Si2–O11", "group": "O(P)", "length_ang": 1.806, "bond_order": 0.49, "charge": -0.96, "hydrogen_bonds_accepted": 0, "angle_from_the_leaving_atom": 178}]}, {"point": "saddle 2", "what": "Between the two ends of its descents, Si2–N7 breaks.", "unstable_mode_per_cm": "109i", "that_mode_mostly_changes": ["Si2–N7"], "free_energy_at_25_C_kJ_per_mol": {"r²SCAN-D4": 17.2, "LC-ωPBE-D3(BJ)": 22.1}, "energy_without_thermal_terms_by_ωB97M-V_kJ_per_mol": -58.6, "centre": "Si2", "centre's_charge": 1.84, "centre's_neighbours": [{"atoms": "Si2–N7", "group": "NH₂(Si), which leaves", "length_ang": 2.558, "bond_order": 0.16, "charge": -0.98, "hydrogen_bonds_accepted": 0}, {"atoms": "Si2–O1", "group": "OH", "length_ang": 1.63, "bond_order": 0.78, "charge": -0.91, "hydrogen_bonds_accepted": 0, "angle_from_the_leaving_atom": 80}, {"atoms": "Si2–N3", "group": "NH(Si)", "length_ang": 1.701, "bond_order": 0.82, "charge": -1.18, "hydrogen_bonds_accepted": 0, "angle_from_the_leaving_atom": 81}, {"atoms": "Si2–O5", "group": "O(Si)", "length_ang": 1.643, "bond_order": 0.69, "charge": -1.0, "hydrogen_bonds_accepted": 1, "angle_from_the_leaving_atom": 82}, {"atoms": "Si2–O13", "group": "O(P)", "length_ang": 1.716, "bond_order": 0.57, "charge": -0.96, "hydrogen_bonds_accepted": 0, "angle_from_the_leaving_atom": 177}]}, {"point": "the products' complex", "molecules": "Si₃H₉PNO₆⁻ + SiH₆N⁺ + 3 H₂O", "free_energy_at_25_C_kJ_per_mol": {"r²SCAN-D4": -33.9, "LC-ωPBE-D3(BJ)": -30.6}, "energy_without_thermal_terms_by_ωB97M-V_kJ_per_mol": -106.9, "centre": "Si2", "centre's_charge": 1.89, "centre's_neighbours": [{"atoms": "Si2–N7", "group": "NH₃(Si), which leaves", "length_ang": 4.278, "bond_order": 0, "charge": -0.8, "hydrogen_bonds_accepted": 0}, {"atoms": "Si2–O1", "group": "OH", "length_ang": 1.62, "bond_order": 0.8, "charge": -0.93, "hydrogen_bonds_accepted": 0}, {"atoms": "Si2–N3", "group": "NH(Si)", "length_ang": 1.697, "bond_order": 0.8, "charge": -1.2, "hydrogen_bonds_accepted": 0}, {"atoms": "Si2–O5", "group": "O(Si)", "length_ang": 1.625, "bond_order": 0.72, "charge": -1.01, "hydrogen_bonds_accepted": 0}, {"atoms": "Si2–O9", "group": "O(P)", "length_ang": 1.658, "bond_order": 0.65, "charge": -0.98, "hydrogen_bonds_accepted": 0}]}], "barrier": {"at_25_C_kJ_per_mol": {"ωB97M-V": 45.0, "PBE0-D3(BJ)": 44.9, "r²SCAN-D4": 43.6, "LC-ωPBE-D3(BJ)": 44.9, "ωB97M-V in C-PCM": 43.0}, "range_over_the_methods_kJ_per_mol": 2.0, "that_range_as_percent_of_ωB97M-V's_barrier": 4, "by_ωB97M-V_it_runs": "from the separate reactants to saddle 1", "its_parts_by_ωB97M-V_kJ_per_mol": {"energy_in_a_vacuum": -128.6, "the_continuum": 84.8, "zero_point_energy": 21.4, "thermal_enthalpy": -7.2, "minus_T_times_entropy": 74.6}, "the_same_rise_by_the_structures'_B3LYP-D4_kJ_per_mol": 44.6}, "rates": [{"celsius": 25, "barrier_by_ωB97M-V_kJ_per_mol": 45.0, "log10_of_the_rate_per_second_with_1_mol_per_L_of_etchant": {"ωB97M-V": 4.9, "PBE0-D3(BJ)": 4.9, "r²SCAN-D4": 5.2, "LC-ωPBE-D3(BJ)": 4.9, "ωB97M-V in C-PCM": 5.3}, "log10_of_the_dilute_rate_constant_from_the_separate_reactants_by_ωB97M-V_L_per_mol_s": 4.9}, {"celsius": 80, "barrier_by_ωB97M-V_kJ_per_mol": 58.4, "log10_of_the_rate_per_second_with_1_mol_per_L_of_etchant": {"ωB97M-V": 4.2, "PBE0-D3(BJ)": 4.2, "r²SCAN-D4": 4.4, "LC-ωPBE-D3(BJ)": 4.2, "ωB97M-V in C-PCM": 4.5}}, {"celsius": 160, "barrier_by_ωB97M-V_kJ_per_mol": 77.8, "log10_of_the_rate_per_second_with_1_mol_per_L_of_etchant": {"ωB97M-V": 3.6, "PBE0-D3(BJ)": 3.6, "r²SCAN-D4": 3.7, "LC-ωPBE-D3(BJ)": 3.6, "ωB97M-V in C-PCM": 3.8}}], "another_path": {"mechanism": "associative: the centre takes a new group, and the bond breaks afterwards", "points": ["the reactants' complex", {"point": "saddle 3", "what": "Between the two ends of its descents, Si2–O13 forms.", "unstable_mode_per_cm": "91i", "that_mode_mostly_changes": ["Si2–O13"], "free_energy_at_25_C_kJ_per_mol": {"ωB97M-V": 49.0, "r²SCAN-D4": 47.7, "LC-ωPBE-D3(BJ)": 47.1}, "energy_without_thermal_terms_by_ωB97M-V_kJ_per_mol": -30.0, "centre": "Si2", "centre's_charge": 1.83, "centre's_neighbours": [{"atoms": "Si2–N7", "group": "NH(Si), which leaves", "length_ang": 1.692, "bond_order": 0.84, "charge": -1.17, "hydrogen_bonds_accepted": 0}, {"atoms": "Si2–O1", "group": "OH", "length_ang": 1.637, "bond_order": 0.77, "charge": -0.89, "hydrogen_bonds_accepted": 0, "angle_from_the_leaving_atom": 126}, {"atoms": "Si2–N3", "group": "NH₂(Si)", "length_ang": 1.835, "bond_order": 0.55, "charge": -0.95, "hydrogen_bonds_accepted": 0, "angle_from_the_leaving_atom": 115}, {"atoms": "Si2–O5", "group": "O(Si)", "length_ang": 1.645, "bond_order": 0.68, "charge": -1.02, "hydrogen_bonds_accepted": 0, "angle_from_the_leaving_atom": 101}, {"atoms": "Si2–O13", "group": "O(P)", "length_ang": 2.406, "bond_order": 0.18, "charge": -1.06, "hydrogen_bonds_accepted": 0, "angle_from_the_leaving_atom": 83}]}, {"point": "intermediate 2", "what": "an adduct", "molecules": "Si₄H₁₅PN₂O₆ + 3 H₂O", "free_energy_at_25_C_kJ_per_mol": {"ωB97M-V": 3.2, "r²SCAN-D4": -0.1, "LC-ωPBE-D3(BJ)": -0.6}, "energy_without_thermal_terms_by_ωB97M-V_kJ_per_mol": -79.4, "note": "It's the same molecule as intermediate 1, but for its conformer and any protons away from the centre, with a like group named as the one that leaves. So no saddle need be crossed between them.", "centre": "Si2", "centre's_charge": 1.79, "centre's_neighbours": [{"atoms": "Si2–N7", "group": "NH(Si), which leaves", "length_ang": 1.717, "bond_order": 0.79, "charge": -1.17, "hydrogen_bonds_accepted": 0}, {"atoms": "Si2–O1", "group": "OH", "length_ang": 1.672, "bond_order": 0.71, "charge": -0.9, "hydrogen_bonds_accepted": 1, "angle_from_the_leaving_atom": 124}, {"atoms": "Si2–N3", "group": "NH₂(Si)", "length_ang": 2.011, "bond_order": 0.41, "charge": -0.93, "hydrogen_bonds_accepted": 0, "angle_from_the_leaving_atom": 91}, {"atoms": "Si2–O5", "group": "O(Si)", "length_ang": 1.661, "bond_order": 0.66, "charge": -1.01, "hydrogen_bonds_accepted": 0, "angle_from_the_leaving_atom": 121}, {"atoms": "Si2–O9", "group": "O(P)", "length_ang": 1.812, "bond_order": 0.48, "charge": -0.96, "hydrogen_bonds_accepted": 0, "angle_from_the_leaving_atom": 90}]}, "intermediate 1", "saddle 2", "the products' complex"], "barrier_at_25_C_kJ_per_mol": {"ωB97M-V": 49.0, "PBE0-D3(BJ)": 47.7, "r²SCAN-D4": 47.7, "LC-ωPBE-D3(BJ)": 47.1, "ωB97M-V in C-PCM": 53.8}}, "net_reaction": {"about": "That bond's reaction with the neutral reagent, between separate molecules in the continuum with no explicit water, each at 1 mol/L but for water, which is pure. Against eight measured equilibria, ωB97M-V's net reactions are 28 kJ/mol (109%) too favourable for the four in which HF replaces a borate's OH, and 6 (47%) off on average for the rest.", "smiles": "O=P(O)(O)O + O[Si](N[SiH3])(N[SiH3])O[SiH3] >> N[SiH3] + O=P(O)(O)O[Si](O)(N[SiH3])O[SiH3]", "free_energy_at_25_C_kJ_per_mol": {"ωB97M-V": -32.7, "r²SCAN-D4": -32.7, "LC-ωPBE-D3(BJ)": -31.1, "CCSD(T)": -32.0}, "energy_without_thermal_terms_by_ωB97M-V_kJ_per_mol": -40.7}, "other_saddles_or_held_points": {"about": "These are the structures' own B3LYP-D4 energies, with no thermal terms, above the reactants' complex. None is on the paths above.", "list": [{"between": ["intermediate 1", "an adduct"], "is_a_saddle": true, "energy_kJ_per_mol": 2.5, "changing_bonds_ang": ["N–H 1.31", "O–H 1.22"]}, {"between": ["intermediate 2", "an adduct"], "is_a_saddle": true, "energy_kJ_per_mol": 3.6, "changing_bonds_ang": ["N–H 1.31", "O–H 1.22"]}, {"between": ["the products' complex", "an adduct"], "is_a_saddle": true, "energy_kJ_per_mol": 3.8, "changing_bonds_ang": ["Si–N 2.74"]}, {"between": ["an adduct", "an adduct"], "is_a_saddle": true, "energy_kJ_per_mol": 10.5, "changing_bonds_ang": ["O–H 1.51", "O–H 1.20", "O–H 1.22", "O–H 1.04"]}, {"between": ["the products' complex", "an adduct"], "is_a_saddle": true, "energy_kJ_per_mol": 19.1, "changing_bonds_ang": ["Si–N 2.62"]}]}, "starts_in_the_search": 9795, "series": ["Si(OH)–NHSiH₃, with NHSiH₃ or OSiH₃ on the centre, in which what changes is the number of OSiH₃ groups on the centre", "Si(NHSiH₃)(OSiH₃)(OH)–NHSiH₃ with each etchant"], "structures_ang": {"the separate cluster": ["O -0.468 2.653 0.608", "Si -0.145 1.068 0.306", "N -0.271 0.276 1.810", "Si 0.622 -1.123 2.308", "N 1.383 0.756 -0.390", "Si 1.707 -0.051 -1.890", "O -1.207 0.523 -0.821", "Si -2.342 -0.632 -1.118", "H -0.572 3.248 -0.150", "H -0.959 0.631 2.475", "H 2.027 -0.804 2.679", "H -0.058 -1.699 3.493", "H 0.669 -2.133 1.222", "H 2.202 1.099 0.114", "H 1.002 -1.356 -1.957", "H 1.283 0.743 -3.073", "H 3.171 -0.278 -1.972", "H -2.071 -1.840 -0.302", "H -2.285 -0.975 -2.557", "H -3.688 -0.106 -0.785"], "the reactants' complex": ["O -1.554 -1.292 -2.095", "Si -1.200 0.136 -1.435", "N -0.947 0.107 0.233", "Si -1.302 1.257 1.484", "O -2.220 1.295 -1.884", "Si -3.632 2.150 -1.868", "N 0.360 0.660 -2.242", "Si 0.937 2.373 -1.987", "O 2.215 -1.075 -1.309", "P 2.268 -1.368 0.164", "O 3.517 -2.327 0.501", "O 2.559 0.007 0.896", "O 1.074 -2.067 0.768", "O 0.150 -1.666 3.269", "O -0.609 -3.404 -0.857", "O 2.207 0.082 3.495", "H -1.237 -2.136 -1.643", "H -0.424 -0.720 0.554", "H -1.960 2.423 0.851", "H -2.214 0.677 2.501", "H -0.067 1.704 2.172", "H -4.487 1.677 -0.755", "H -4.319 1.942 -3.162", "H -3.302 3.581 -1.687", "H 1.121 -0.013 -1.902", "H 0.135 3.226 -2.882", "H 0.703 2.681 -0.565", "H 2.371 2.387 -2.330", "H 0.290 0.474 -3.255", "H 4.366 -2.009 0.150", "H 2.447 0.024 1.901", "H 0.475 -1.896 2.361", "H 0.226 -2.483 3.784", "H 0.028 -2.982 -0.221", "H -1.268 -3.851 -0.303", "H 1.428 -0.530 3.565", "H 1.864 0.957 3.735"], "saddle 1": ["O -0.533 -0.768 -1.117", "Si -1.210 -0.707 0.367", "N -1.008 -1.972 1.475", "Si 0.394 -2.782 2.108", "O -2.820 -0.710 0.028", "Si -3.867 -0.731 -1.242", "N -1.108 0.988 1.075", "Si -0.313 1.290 2.701", "O 3.632 -0.771 0.883", "P 2.307 -0.178 0.218", "O 2.161 -0.836 -1.130", "O 2.657 1.366 0.081", "O 1.110 -0.362 1.117", "O 2.310 0.587 -3.439", "O 0.443 2.621 -0.631", "O -0.262 1.431 -2.917", "H 0.448 -0.888 -1.210", "H -1.885 -2.456 1.673", "H 1.389 -3.142 1.073", "H -0.151 -4.060 2.650", "H 1.065 -2.099 3.236", "H -3.639 0.444 -2.117", "H -5.240 -0.682 -0.690", "H -3.693 -1.973 -2.035", "H -2.064 1.368 1.093", "H -1.286 2.196 3.360", "H -0.209 0.050 3.478", "H 0.950 2.011 2.496", "H 3.799 -0.466 1.792", "H 2.331 0.038 -2.615", "H 1.865 1.922 -0.191", "H -0.568 0.654 -2.406", "H 2.424 -0.043 -4.166", "H 0.350 3.586 -0.616", "H -0.592 1.602 0.394", "H 0.178 2.313 -1.544", "H 0.633 1.157 -3.233"], "intermediate 1": ["O -1.544 0.414 -0.771", "Si 0.033 -0.041 -1.098", "N 1.317 1.081 -1.299", "Si 2.472 1.580 -0.107", "O 0.239 -1.655 -1.421", "Si 0.949 -2.993 -0.786", "N -0.480 0.130 -3.034", "Si -1.451 -1.243 -3.692", "O -1.266 0.878 2.031", "P -0.163 -0.257 2.038", "O 0.491 -0.247 0.637", "O -0.993 -1.583 2.205", "O 0.833 -0.137 3.136", "O 1.573 2.313 4.061", "O -2.805 -1.929 0.337", "O -0.452 3.263 2.533", "H -1.698 0.769 0.124", "H -0.971 1.022 -3.166", "H 3.396 2.516 -0.803", "H 3.284 0.463 0.436", "H 1.867 2.308 1.033", "H 2.283 -2.672 -0.223", "H 0.102 -3.595 0.270", "H 1.107 -3.969 -1.890", "H 0.376 0.211 -3.596", "H -2.191 -0.722 -4.865", "H -0.516 -2.300 -4.117", "H -2.403 -1.703 -2.666", "H 1.396 2.345 5.013", "H 1.460 1.496 -2.217", "H -1.695 -1.767 1.498", "H -2.655 -2.737 -0.179", "H 1.349 1.390 3.783", "H -0.068 3.674 1.743", "H -2.558 -1.195 -0.264", "H 0.322 3.054 3.121", "H -0.936 1.838 2.193"], "saddle 2": ["O 0.246 -1.044 1.687", "Si 0.140 -1.005 0.061", "N 0.112 -2.433 -0.861", "Si -1.260 -3.090 -1.701", "O 0.855 0.330 -0.577", "Si 1.342 0.837 -2.072", "N 2.582 -1.712 0.347", "Si 3.375 -0.739 1.572", "O -3.766 -0.151 -1.125", "P -2.547 0.523 -0.366", "O -3.037 1.107 0.909", "O -1.951 1.556 -1.371", "O -1.516 -0.621 -0.174", "O -0.979 3.689 -0.414", "O 0.631 2.514 1.384", "O -1.164 0.966 2.853", "H -0.300 -0.384 2.184", "H -1.957 1.047 2.264", "H -1.829 -2.137 -2.687", "H -2.355 -3.496 -0.785", "H -0.774 -4.292 -2.423", "H 0.453 0.292 -3.123", "H 1.310 2.315 -2.079", "H 2.728 0.367 -2.314", "H 3.006 -1.636 -0.581", "H 2.997 -1.266 2.901", "H 2.966 0.674 1.431", "H 4.858 -0.797 1.448", "H -3.554 -0.560 -1.983", "H 0.964 -2.980 -0.937", "H 2.574 -2.707 0.586", "H -0.383 3.348 0.311", "H -1.654 4.224 0.031", "H -1.576 2.439 -0.974", "H 0.038 2.065 2.026", "H -1.489 0.962 3.765", "H 0.913 1.794 0.789"], "the products' complex": ["O -1.090 -1.458 -1.401", "Si 0.343 -0.717 -1.247", "N 0.703 0.191 -2.635", "Si 2.252 0.626 -3.277", "O 1.549 -1.781 -1.017", "Si 2.939 -2.171 -0.226", "N -1.300 -0.686 2.702", "Si 0.082 -1.880 2.649", "O 0.266 0.182 0.144", "P 0.476 1.666 0.691", "O 2.002 1.678 1.193", "O -0.465 1.797 1.862", "O 0.392 2.673 -0.407", "O -2.959 -0.951 0.448", "O -1.911 2.508 -1.850", "O -3.039 1.718 0.563", "H -2.748 2.036 -0.325", "H -0.099 0.642 -3.077", "H 2.612 -0.162 -4.486", "H 2.260 2.062 -3.650", "H 3.279 0.375 -2.237", "H 3.928 -2.644 -1.222", "H 3.469 -0.989 0.491", "H 2.654 -3.252 0.747", "H -2.033 -0.916 1.988", "H -0.088 -2.753 3.826", "H 1.326 -1.092 2.716", "H -0.061 -2.621 1.387", "H -3.831 -1.366 0.372", "H 2.186 1.062 1.923", "H -0.986 0.296 2.462", "H -1.038 2.632 -1.397", "H -3.108 0.038 0.433", "H -2.165 3.389 -2.162", "H -1.764 -0.643 3.618", "H -1.798 -1.314 -0.716", "H -2.237 1.825 1.118"], "saddle 3": ["O -1.247 -1.701 -1.978", "Si -0.235 -0.738 -1.125", "N -1.104 0.801 -0.632", "Si -2.453 1.375 -1.713", "O 0.696 -0.087 -2.316", "Si 1.023 0.156 -3.903", "N 0.960 -1.263 -0.048", "Si 2.670 -1.068 -0.285", "O -3.196 -1.713 2.535", "P -1.730 -1.290 2.038", "O -0.664 -1.916 2.888", "O -1.734 0.298 2.212", "O -1.715 -1.602 0.563", "O 0.509 1.488 2.627", "O 1.021 2.544 0.062", "O 1.728 -0.804 3.478", "H -1.890 -2.171 -1.423", "H -0.368 1.541 -0.540", "H -2.769 2.749 -1.278", "H -1.944 1.338 -3.095", "H -3.580 0.450 -1.500", "H 0.097 -0.631 -4.753", "H 0.872 1.598 -4.215", "H 2.420 -0.261 -4.171", "H 0.678 -1.743 0.804", "H 3.164 -1.776 -1.492", "H 3.328 -1.649 0.912", "H 3.063 0.358 -0.400", "H -3.323 -1.642 3.496", "H -1.479 0.706 0.330", "H -0.835 0.745 2.422", "H 0.791 1.826 1.749", "H 1.121 0.748 2.861", "H 1.882 2.347 -0.340", "H 0.933 3.509 0.018", "H 2.422 -1.246 2.966", "H 0.888 -1.277 3.246"], "intermediate 2": ["O 1.382 -0.248 1.372", "Si 1.051 -0.075 -0.258", "N 3.040 0.070 -0.513", "Si 3.664 -0.400 -2.140", "O 1.165 -1.468 -1.155", "Si 0.160 -2.443 -2.019", "N 0.804 1.444 -1.020", "Si -0.711 2.194 -1.405", "O -0.740 -0.269 -0.065", "P -1.680 -0.557 1.134", "O -1.755 -2.119 1.335", "O -1.213 0.158 2.368", "O -3.140 -0.233 0.693", "O -2.012 2.709 2.852", "O -4.031 2.123 1.147", "O 0.654 -3.006 1.974", "H 0.635 -0.018 1.965", "H 3.452 -0.552 0.193", "H 4.962 0.289 -2.326", "H 3.857 -1.861 -2.152", "H 2.704 0.054 -3.163", "H -0.614 -3.341 -1.131", "H 1.018 -3.264 -2.906", "H -0.773 -1.645 -2.850", "H 1.616 1.986 -1.311", "H -0.371 3.452 -2.122", "H -1.510 2.556 -0.211", "H -1.565 1.375 -2.300", "H -3.484 0.725 0.848", "H -0.868 -2.534 1.579", "H 3.360 1.007 -0.237", "H -2.271 2.775 3.783", "H -1.660 1.790 2.743", "H -3.352 2.470 1.786", "H -3.946 2.681 0.358", "H 1.009 -3.644 1.335", "H 1.162 -2.183 1.821"]}, "run_times": ["search by a learned potential (OrbMol-v2) plus a model of solvation (37 atoms): 797 s on 32 vCPUs (AMD EPYC).", "convergence of saddles, with the descents to their ends, by B3LYP-D4 in C-PCM water, in PySCF, 8 runs (37 atoms): 930 to 1,554 s each on 16 vCPUs (AMD EPYC, Intel Xeon).", "relaxation of the lowest candidates by B3LYP-D4 in C-PCM water, in PySCF, 5 runs (37 atoms): 589 to 1,172 s each on 16 vCPUs (AMD EPYC).", "vibrations by B3LYP-D4 in C-PCM water, in PySCF, 14 runs (37 atoms): 813 to 1,625 s each on 32 vCPUs (AMD EPYC, Intel Xeon).", "def2-TZVPD single points in PySCF, in four functionals in SMD water, and in ωB97M-V also in C-PCM and a vacuum, 10 runs (37 atoms): 1,284 to 1,895 s each on 8 vCPUs (AMD EPYC, Intel Xeon).", "search by a learned potential (OrbMol-v2) plus a model of solvation, 3 runs (17 to 21 atoms): 269 to 428 s each on 16 vCPUs (AMD EPYC, Intel Xeon).", "relaxation of the lowest candidates by B3LYP-D4 in C-PCM water, in PySCF, 2 runs (20 to 21 atoms): 255 to 373 s each on 8 vCPUs (Intel Xeon).", "vibrations by B3LYP-D4 in C-PCM water, in PySCF, 3 runs (17 to 21 atoms): 212 to 547 s each on 16 vCPUs (AMD EPYC).", "relaxation of the lowest candidates by B3LYP-D4 in C-PCM water, in PySCF, 3 runs (7 to 17 atoms): 19 to 276 s each on 4 vCPUs (AMD EPYC).", "search by a learned potential (OrbMol-v2) plus a model of solvation, 2 runs (7 to 8 atoms): 22 to 161 s each on 4 vCPUs (AMD EPYC).", "vibrations by B3LYP-D4 in C-PCM water, in PySCF, 2 runs (7 to 8 atoms): 32 to 79 s each on 4 vCPUs (AMD EPYC).", "def2-TZVPD single points in PySCF, in four functionals in SMD water, and in ωB97M-V also in C-PCM and a vacuum, 5 runs (7 to 21 atoms): 45 to 666 s each on 4 vCPUs (AMD EPYC)."]}